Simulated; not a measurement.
{"molecule": "Cr(CO)5", "what": "How pentacarbonylchromium ionises, takes up an electron and breaks into ions, in the gas", "formula": "C5CrO5", "ligands": {"CO": "carbonyl"}, "about": "Each species is calculated as one molecule in vacuum, in its lowest form found. Molecules are chosen to fill series, and some have never been made.", "series": ["The ions of M(CO)5, in the gas", "The ions of Cr(CO)4L (L neutral), in the gas", "The ions of Cr(CO)ₙ, in the gas", "Ions by the loss of CO from M(CO)5, in the gas", "Ions by the loss of CO from Cr(CO)4L (L neutral), in the gas", "Ions by the loss of L from Cr(CO)4L (L neutral), in the gas", "Ions by the loss of CO from Cr(CO)ₙ, in the gas"], "method": {"program": "PySCF 2.15.1, with density fitting. Our own code converges most of its orbitals, by direct minimisation, moves the atoms, and does some of its sums in a faster order.", "structures": "Relaxed in ωB97X-D3(BJ) and def2-TZVP (def2-SVP on C and H past 12 atoms), with core potentials beyond Kr, and with diffuse s and p functions for an anion. Differences of its forces gave the harmonic vibrations. Hirshfeld's charges and spins rest on spherical, spin-restricted Hartree–Fock atoms in their ground configurations, with fractional fillings.", "search": "A neutral's shapes, conformers and spins were searched with the learned potential OrbMol-v2, and then with DFT. Each ion was relaxed in its likely spins, first in def2-SVP, from the neutral's structure, from forms that the potential proposed and, with up to 8 atoms, from stretched and bent ones. It's the lowest form that any start reached, even if its bonds changed. Other isomers weren't searched for, and may lie lower.", "energies": "Differences of single points on those structures, with all electrons and scalar relativity (X2C), in x2c-TZVPPall with diffuse s, p and d functions (on H, x2c-TZVPall with a diffuse s). Each electronic state is the lowest found in ωB97X-D3(BJ), and the other methods start from it. Open shells are unrestricted, and so is a singlet where that was found to lower it. The main method is ωB97M-V, whose VV10 term is added after convergence, and B2GP-PLYP is a double hybrid. Each species has the spin that is lowest in ωB97M-V, unless all three other functionals put another lower. PBE0, and r²SCAN more so, tend to spread a hole or an extra electron too widely, which makes such ions too stable. An anion counts only if it holds its electron, in ωB97M-V and at its own structure, since the energy of one that doesn't depends on the basis.", "shared_terms": "Every method's value includes the same spin–orbit shift, from two-component X2C with Boettger's screening, in a split-valence basis, with 30% exact and 70% non-collinear Slater exchange, whose spin part is scaled where a transition metal's spin would otherwise change. In tests that scaling itself lowered a state by up to 0.14 eV (2% of an ionisation energy), and which states had it isn't recorded. The shift can also miss much of a degenerate level's lowering, which matters most in small radicals of heavy metals. Adiabatic values and thresholds are for 0 K, with the same unscaled zero-point energies. Vertical ones have none. An affinity is positive where the anion lies below the neutral.", "neutrals_whose_search_was_refined_in_PBE0-D3(BJ)_in_dft": ["Cr(CO)5", "Cr(CO)4", "CO"]}, "checks_against_measurements": ["On 24 measured vertical ionisation energies of transition metals' compounds (d⁰ and d¹⁰ halides and oxides, metallocenes and two carbonyls), ωB97M-V is off by a mean of 0.22 eV (2.3%), which passes the limit of 5% that was set beforehand, as do its trends. Its mean signed error is -0.7%, and its largest is 0.64 eV. Its differences between related molecules are 32% off, and 27 of the 30 that are clearly not zero have the right sign. The other methods' mean errors are PBE0-D3(BJ) 3.5% on 24, r²SCAN-D4 4.2% on 24, B2GP-PLYP-D3(BJ) 4.2% on 24, CCSD(T) 1.6% on 16.", "On 23 measured adiabatic ionisation energies of transition metals' compounds (small oxides, carbonyls, Cp compounds and three monofluorides), ωB97M-V is off by a mean of 0.22 eV (2.9%), which passes the limit of 5% that was set beforehand, as do its trends. Its mean signed error is -1.8%, and its largest is 0.68 eV. Its differences between related molecules are 16% off, and 37 of the 38 that are clearly not zero have the right sign. The other methods' mean errors are PBE0-D3(BJ) 2.4% on 23, r²SCAN-D4 2.7% on 23, B2GP-PLYP-D3(BJ) 7.1% on 23, CCSD(T) 1.7% on 14.", "On 36 measured adiabatic electron affinities of transition metals' compounds (mostly oxides and carbonyls, with only two halides), ωB97M-V is off by a mean of 0.20 eV (9.8%), which passes the limit of 12% that was set beforehand, as do its trends. Its mean signed error is -5.6%, and its largest is 0.82 eV. Its differences between related molecules are 32% off, and 71 of the 72 that are clearly not zero have the right sign. The other methods' mean errors are PBE0-D3(BJ) 9.5% on 36, r²SCAN-D4 10.7% on 36, B2GP-PLYP-D3(BJ) 18.5% on 36, CCSD(T) 4.9% on 30.", "On 14 measured vertical detachment energies (two thirds of them of metal halides' closed-shell anions), ωB97M-V is off by a mean of 0.13 eV (2.7%), but that is too few to judge. It gave no value for 1 more. Its mean signed error is -2.0%, and its largest is 0.22 eV. Its differences between related molecules are 17% off, and 5 of the 5 that are clearly not zero have the right sign. The other methods' mean errors are PBE0-D3(BJ) 11.1% on 14, r²SCAN-D4 15.0% on 14, B2GP-PLYP-D3(BJ) 5.4% on 14, CCSD(T) 1.2% on 14.", "On 16 measured thresholds of dissociative ionisation (of halomethanes, three hydrides and three carbonyls), ωB97M-V is off by a mean of 0.25 eV (2.1%), which passes the limit of 3% that was set beforehand, as do its trends. Its mean signed error is -2.1%, and its largest is 0.86 eV. Its differences between related molecules are 8% off, and 20 of the 21 that are clearly not zero have the right sign. The other methods' mean errors are PBE0-D3(BJ) 0.8% on 16, r²SCAN-D4 2.1% on 16, B2GP-PLYP-D3(BJ) 4.0% on 16, CCSD(T) 1.0% on 14.", "Vertical affinities and the other thresholds have no check of their own."], "check_of_the_search": "120 of these molecules, of up to 25 atoms, were drawn at random and calculated again from other starts, with twice the search. Of 63 main-group ones, 59 kept their ionisation energies and adiabatic affinity within 0.05 eV (about 0.5% of an ionisation energy), and in 1 a value changed by over 0.2 eV or only one search found the ion. Of 57 with a transition metal, 54 kept their ionisation energies and adiabatic affinity within 0.05 eV (about 0.5% of an ionisation energy), and in none a value changed by over 0.2 eV or only one search found the ion.", "check_in_a_second_code": "Psi4 1.11 repeated ωB97M-V's single points for 56 small molecules drawn at random, from its own first guess and with no search for the electronic state. Of 99 adiabatic ionisation energies and affinities, 88 agree within 0.02 eV (about 0.2% of an ionisation energy, or 1% of an affinity), and 9 differ by over 0.1 eV. In 8 of those Psi4's total energies are the higher, as they would be if it stopped in a higher state. The median difference is 0.3 meV. ", "doubts": ["Some of these results are doubtful; see the notes after them."], "ionisation": {"vertical_ionisation_energy": {"eV": {"ωB97M-V": 7.93, "PBE0-D3(BJ)": 8.23, "r²SCAN-D4": 8.49, "B2GP-PLYP-D3(BJ)": 8.99}, "agreement": "They agree on its sign, and span 1.06 eV (13% of ωB97M-V's).", "of_which_eV": {"spin–orbit": 0.0}}, "adiabatic_ionisation_energy": {"eV": {"ωB97M-V": 7.45, "PBE0-D3(BJ)": 7.98, "r²SCAN-D4": 8.37, "B2GP-PLYP-D3(BJ)": 8.86}, "agreement": "They agree on its sign, and span 1.41 eV (19% of ωB97M-V's).", "of_which_eV": {"zero-point": -0.05, "spin–orbit": 0.0}}, "the_ion's_relaxation_from_the_neutral's_structure_in_ωB97M-V_eV": -0.43, "the_orbital_that_is_emptied_in_ωB97M-V": {"percent_on": {"Cr 3d": 73, "O 2p": 16, "C 2p": 10}, "rms_radius_Å": 1.6, "without_that_electron_it_is_a": "doublet"}}, "attachment": {"vertical_electron_affinity": {"eV": {"ωB97M-V": 1.62, "PBE0-D3(BJ)": 1.9, "r²SCAN-D4": 2.05, "B2GP-PLYP-D3(BJ)": 0.99}, "agreement": "They agree on its sign, and span 1.06 eV (65% of ωB97M-V's).", "of_which_eV": {"spin–orbit": 0.0}}, "adiabatic_electron_affinity": {"eV": {"ωB97M-V": 1.89, "PBE0-D3(BJ)": 2.22, "r²SCAN-D4": 2.42, "B2GP-PLYP-D3(BJ)": 1.79}, "agreement": "They agree on its sign, and span 0.63 eV (33% of ωB97M-V's).", "of_which_eV": {"zero-point": 0.02, "spin–orbit": 0.0}}, "anion's_vertical_detachment_energy": {"eV": {"ωB97M-V": 2.21, "PBE0-D3(BJ)": 2.47, "r²SCAN-D4": 2.58, "B2GP-PLYP-D3(BJ)": 2.04}, "agreement": "They agree on its sign, and span 0.54 eV (24% of ωB97M-V's).", "of_which_eV": {"spin–orbit": 0.0}}, "the_ion's_relaxation_from_the_neutral's_structure_in_ωB97M-V_eV": -0.25, "the_extra_electron's_orbital_in_the_relaxed_anion_in_ωB97M-V": {"percent_on": {"C 2p": 41, "Cr 3d": 30, "O 2p": 19, "beyond the free atoms' filled and partly filled shells": 5}, "rms_radius_Å": 2.0, "without_that_electron_it_is_a": "singlet"}}, "breaking": {"a_threshold_is": "The least energy that an electron has to bring, for two parts at rest in their lowest forms. An ion can appear later than that, since no barrier or rate of breaking is calculated, and attachment happens only at the molecule's resonances, which aren't calculated either. A negative threshold means that the step gives out energy. To break a bond into neutrals or an ion pair, an electron usually has to excite the molecule first, which can take several eV more than the energy given. Only the breaks that are listed were calculated, and another, such as one within a ligand or the loss of H2 or HX, may need less.", "breaks": [{"parts": [{"species": "Cr(CO)4", "name": "tetracarbonylchromium", "spins": {"Cr(CO)4": "singlet", "Cr(CO)4⁺": "sextet", "Cr(CO)4⁻": "doublet"}, "in_ωB97M-V_eV": {"adiabatic ionisation energy": 6.25, "adiabatic electron affinity": 1.51}}, {"species": "CO", "name": "carbon monoxide", "spins": {"CO": "singlet", "CO⁺": "doublet"}, "in_ωB97M-V_eV": {"adiabatic ionisation energy": 14.21}, "notes": ["No form of CO⁻ was found that holds its electron and lies less than 1 eV above CO, in ωB97X-D3(BJ) and without zero-point energy."]}], "thresholds": [{"bond dissociation energy at 0 K": "Cr(CO)5 → Cr(CO)4 + CO", "eV": {"ωB97M-V": 1.54, "PBE0-D3(BJ)": 1.78, "r²SCAN-D4": 1.86, "B2GP-PLYP-D3(BJ)": 1.83}, "agreement": "They agree on its sign, and span 0.32 eV (21% of ωB97M-V's).", "of_which_eV": {"zero-point": -0.1, "spin–orbit": 0.0}}, {"dissociative ionisation": "e⁻ + Cr(CO)5 → Cr(CO)4⁺ + CO + 2 e⁻", "eV": {"ωB97M-V": 7.79, "PBE0-D3(BJ)": 8.68, "r²SCAN-D4": 9.55, "B2GP-PLYP-D3(BJ)": 9.73}, "agreement": "They agree on its sign, and span 1.94 eV (25% of ωB97M-V's).", "of_which_eV": {"zero-point": -0.24, "spin–orbit": 0.0}, "dissociation_energy_of_Cr(CO)5⁺_into_these_in_ωB97M-V_eV": 0.34}, {"dissociative ionisation": "e⁻ + Cr(CO)5 → Cr(CO)4 + CO⁺ + 2 e⁻", "eV": {"ωB97M-V": 15.75, "PBE0-D3(BJ)": 15.76, "r²SCAN-D4": 15.69, "B2GP-PLYP-D3(BJ)": 15.85}, "agreement": "They agree on its sign, and span 0.16 eV (1% of ωB97M-V's).", "of_which_eV": {"zero-point": -0.09, "spin–orbit": 0.0}, "dissociation_energy_of_Cr(CO)5⁺_into_these_in_ωB97M-V_eV": 8.3}, {"dissociative attachment": "e⁻ + Cr(CO)5 → Cr(CO)4⁻ + CO", "eV": {"ωB97M-V": 0.03, "PBE0-D3(BJ)": -0.03, "r²SCAN-D4": -0.15, "B2GP-PLYP-D3(BJ)": 0.1}, "agreement": "They disagree on its sign, and span 0.25 eV.", "of_which_eV": {"zero-point": -0.13, "spin–orbit": 0.0}, "dissociation_energy_of_Cr(CO)5⁻_into_these_in_ωB97M-V_eV": 1.92}, {"ion pair": "e⁻ + Cr(CO)5 → Cr(CO)4⁻ + CO⁺ + e⁻", "eV": {"ωB97M-V": 14.24, "PBE0-D3(BJ)": 13.95, "r²SCAN-D4": 13.68, "B2GP-PLYP-D3(BJ)": 14.12}, "agreement": "They agree on its sign, and span 0.56 eV (4% of ωB97M-V's).", "of_which_eV": {"zero-point": -0.12, "spin–orbit": 0.0}}]}], "notes": ["In ωB97M-V the lowest dissociative ionisation here is e⁻ + Cr(CO)5 → Cr(CO)4⁺ + CO + 2 e⁻, at 7.79 eV. It's the lowest in the other methods too."]}, "structures": [{"species": "Cr(CO)5", "spin": "singlet", "in_ωB97X-D3(BJ)": {"parts": [{"part": "Cr", "count": 1, "Hirshfeld_charge_e": 0.29}, {"part": "CO", "count": 4, "distances_Å": {"Cr–C": 1.914}, "Hirshfeld_charge_e": -0.04}, {"part": "CO", "count": 1, "distances_Å": {"Cr–C": 1.84}, "Hirshfeld_charge_e": -0.11}], "angles_degrees": {"C–Cr–C": [90, 179, 180]}, "zero_point_energy_eV": 1.156, "atoms_Å": "Cr 0.000 0.000 0.000; C 1.677 0.606 -0.694; O 2.645 0.981 -1.161; C -0.812 0.424 -1.596; O -1.317 0.687 -2.589; C -1.680 -0.604 0.689; O -2.705 -0.948 1.042; C -0.368 1.764 0.643; O -0.617 2.827 0.964; C 0.357 -1.758 -0.664; O 0.537 -2.786 -1.118"}}, {"species": "Cr(CO)5⁺", "spin": "doublet", "⟨S²⟩_in_ωB97M-V": 0.76, "spins_relaxed": ["doublet", "quartet"], "electronic_energies_of_other_low_spins_over_this_one_eV": {"quartet": {"ωB97M-V": -0.03, "PBE0-D3(BJ)": 0.03, "r²SCAN-D4": 0.26, "B2GP-PLYP-D3(BJ)": 0.43}}, "starts_relaxed": {"by the learned potential": 48, "by DFT": 4}, "in_ωB97X-D3(BJ)": {"parts": [{"part": "Cr", "count": 1, "Hirshfeld_charge_e": 0.42, "Hirshfeld_spin": 0.9}, {"part": "CO", "count": 4, "distances_Å": {"Cr–C": 1.996}, "Hirshfeld_charge_e": 0.11, "Hirshfeld_spin": 0.01}, {"part": "CO", "count": 1, "distances_Å": {"Cr–C": 1.972}, "Hirshfeld_charge_e": 0.12, "Hirshfeld_spin": 0.05}], "angles_degrees": {"C–Cr–C": [85, 91, 92, 94, 177]}, "zero_point_energy_eV": 1.103, "atoms_Å": "Cr 0.000 0.000 0.000; C 1.698 0.721 -0.763; O 2.636 1.149 -1.209; C -0.992 0.475 -1.637; O -1.559 0.745 -2.568; C -1.650 -0.745 0.843; O -2.590 -1.171 1.286; C -0.257 1.833 0.751; O -0.401 2.876 1.142; C 0.305 -1.856 -0.669; O 0.449 -2.897 -1.064"}}, {"species": "Cr(CO)5⁻", "spin": "doublet", "⟨S²⟩_in_ωB97M-V": 0.76, "spins_relaxed": ["doublet", "quartet"], "starts_relaxed": {"by the learned potential": 19, "by DFT": 4}, "in_ωB97X-D3(BJ)": {"parts": [{"part": "Cr", "count": 1, "Hirshfeld_charge_e": 0.12, "Hirshfeld_spin": 0.34}, {"part": "CO", "count": 4, "distances_Å": {"Cr–C": 1.874}, "Hirshfeld_charge_e": -0.21, "Hirshfeld_spin": 0.16}, {"part": "CO", "count": 1, "distances_Å": {"Cr–C": 1.809}, "Hirshfeld_charge_e": -0.26, "Hirshfeld_spin": -0.01}], "angles_degrees": {"C–Cr–C": [89, 90, 95, 96, 168, 170]}, "zero_point_energy_eV": 1.135, "atoms_Å": "Cr 0.000 0.000 0.000; C 1.703 0.563 -0.545; O 2.742 0.918 -0.906; C -0.811 0.397 -1.567; O -1.330 0.651 -2.576; C -1.552 -0.637 0.836; O -2.523 -1.026 1.328; C -0.274 1.673 0.799; O -0.450 2.714 1.272; C 0.458 -1.761 -0.451; O 0.731 -2.844 -0.747"}}], "notes_on_the_results": {"doubts": ["ωB97M-V lies 0.88 eV outside the other functionals' range for e⁻ + Cr(CO)5 → Cr(CO)4⁺ + CO + 2 e⁻ (and over 0.3 eV for the vertical ionisation energy and the adiabatic ionisation energy), so the main value is unsure. In smaller compounds of transition metals where it did so, CCSD(T) usually lay towards the others.", "The double hybrid lies 0.63 eV outside the other functionals' range for the vertical electron affinity. Either side may be wrong, as where one determinant describes a species badly.", "The methods disagree on the spin of Cr(CO)5⁺: the quartet is lower in ωB97M-V, by up to 0.03 eV. The relaxed Cr(CO)5⁺ is taken as the doublet in every method.", "In the reference determinant of B2GP-PLYP-D3(BJ), Cr(CO)5⁻ is a mixture of spins (⟨S²⟩ is 1.06, against 0.75 for a pure doublet), which makes B2GP-PLYP-D3(BJ) less sure.", "The methods disagree on the spin of Cr(CO)4⁺: the quartet is lower in PBE0-D3(BJ) and r²SCAN-D4, by up to 0.15 eV. The relaxed Cr(CO)4⁺ is taken as the sextet in every method.", "In the reference determinant of B2GP-PLYP-D3(BJ), Cr(CO)4⁻ is a mixture of spins (⟨S²⟩ is 0.96, against 0.75 for a pure doublet), which makes B2GP-PLYP-D3(BJ) less sure.", "In the reference determinant of B2GP-PLYP-D3(BJ), Cr(CO)5⁻ at the neutral's structure is a mixture of spins (⟨S²⟩ is 1.27, against 0.75 for a pure doublet), which makes B2GP-PLYP-D3(BJ) less sure."]}, "run_times": ["ωB97X-D3(BJ) relaxations of a neutral species, with its vibrations, and its single points in four functionals and with spin–orbit coupling, and its ions at that structure, its Hartree–Fock orbitals and its dipole in small fields, in PySCF, 2 runs (9 to 11 atoms): 1,621 to 2,384 s each on 8 vCPUs (AMD EPYC).", "search over the ions' shapes, conformers and spins, with the learned potential OrbMol-v2, 2 runs (9 to 11 atoms): 64 to 75 s each on 4 vCPUs (AMD EPYC, Intel Xeon).", "ωB97X-D3(BJ) relaxations of a cation, with its vibrations, and its single points in four functionals and with spin–orbit coupling, in PySCF, 2 runs (9 to 11 atoms): 1,890 to 3,759 s each on 8 vCPUs (AMD EPYC, Intel Xeon).", "ωB97X-D3(BJ) relaxations of an anion, with its vibrations, and its single points in four functionals and with spin–orbit coupling, in PySCF, 2 runs (9 to 11 atoms): 2,830 to 4,161 s each on 8 vCPUs (AMD EPYC).", "ωB97X-D3(BJ) relaxations of a neutral species, with its vibrations, and its single points in four functionals and with spin–orbit coupling, and its ions at that structure, its Hartree–Fock orbitals and its dipole in small fields, in PySCF (2 atoms): 21 s on 4 vCPUs (AMD EPYC).", "ωB97X-D3(BJ) relaxations of a cation, with its vibrations, and its single points in four functionals and with spin–orbit coupling, in PySCF (2 atoms): 26 s on 4 vCPUs (AMD EPYC).", "ωB97X-D3(BJ) relaxations of an anion, in PySCF (2 atoms): 14 s on 4 vCPUs (AMD EPYC)."]}